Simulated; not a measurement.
{"step": "CH2CH* → C2H2* + H*", "face": "Ti₅Si₃(0001)", "about": "Part of a network of reactions for the thermal atomic layer deposition of Ti5Si3 on itself. The slab was cut from the crystal at rev-vdW-DF2's lattice (a = 7.444, c = 5.105 Å), and is 7.7 Å thick, with its lowest 53% of atoms held and Si and Ti outermost. In rev-vdW-DF2 it had the lowest surface energy of 13 endings of 3 low-index faces that aren't polar, each in its smallest cell, at chemical potentials midway between those of the film's equilibria with its two neighbouring solids. It's a magnet in rev-vdW-DF2, with up to 0.3 μB on an atom, and the learned potentials that proposed its structures take no spin. In rev-vdW-DF2's tests of this slab with Cl, CO and an adatom, a finer k-mesh than the energies' moved an energy of adsorption by up to 0.005 eV (0.2%), and more held layers by 0.08 eV (3.8%), where the percentages are of those energies' mean size. The moments lie in the slab's held underside, and the calculated crystal has none. They vary by a few μB a cell with the method and the k-mesh, at little cost in energy. r²SCAN+rVV10 would make the clean slab a stronger magnet, and 10 meV an atom lower than without spin, but that state isn't used.", "method": "Plane-wave PAW DFT in our DFT code. rev-vdW-DF2 made the structures and vibrations, from starts that learned potentials proposed, and r²SCAN+rVV10, optB88-vdW and RPBE are single points on those structures. optB88-vdW is close kin to rev-vdW-DF2, so their agreement shows little, and RPBE has no dispersion, so it binds large fragments too weakly. A star marks what is adsorbed. Each fragment is alone in its cell on a clean face, where a film that grows is crowded and rough. Energies are electronic, with no zero-point energy unless they say so. The slab is Ti54Si36, with its lowest 48 atoms held, in a cell of 1.44 nm² by 22.5 Å, with a dipole correction. Its k-mesh is 2×2 shifted for structures and 3×3 shifted for energies, which are extrapolated from a Gaussian smearing of 0.2 eV. Each energy had a search for lower electronic states. rev-vdW-DF2's also tested for a magnet, and the other methods have spin only where it found one. Wavenumbers are with the slab held still, so by the reduced mass the stretch of a bond to one of its atoms is too low, by up to about half where that atom is much the lighter. Reactants and products are each at their lowest found, and apart, from runs that aren't among those timed here. Atoms count as bonded within 1.22 times the sum of their covalent radii plus 0.1 Å, and hollows of different stacking aren't told apart.", "search": "The learned potential PET-MAD began 18 scans and 40 guesses with the bonds half made, and refined the lowest, which it also tried at 24 other places. Another learned potential climbed from 32 copies of the lowest tops. DFT tried 1 of the lowest paths, and a lower one may exist. Moves between sites and conformers are taken to be faster than the step. One calculator jumped between all these structures, which is the likely cause of any warning on its trajectory's energy.", "known_errors": ["Against 15 barriers of small molecules on Ru, Rh, Ir and NiAl, derived from measurements (three are those of functionals that match molecular beams, one of them RPBE), the mean absolute error was 0.41 eV (46% of the mean size) in rev-vdW-DF2, 0.50 (55%) in r²SCAN+rVV10, 0.35 (39%) in optB88-vdW and 0.16 (18%) in RPBE. On average rev-vdW-DF2 put the 7 from the gas 0.56 eV (77%) too low, the 5 splittings on the surface 0.29 eV (31%) too low and the 3 recombinations 0.28 eV (22%) too high. In rev-vdW-DF2, 29 differences between them of over 0.2 eV (0.87 on average) were 58% off, and 86% had the right sign. So rev-vdW-DF2 missed our pass mark (0.2 eV and 25%, with differences under 50% off and 85% right in sign). RPBE met it. Trends between faces are barely tested. No measured case had a halogen, a precursor or a large ligand, or was on Mo or a silicide.", "A random 162 steps were searched again on PET-MAD alone, about three times as hard and from another seed. In rev-vdW-DF2 its top was over 0.1 eV lower (about 14% of a typical barrier) in 24, and that much higher in 11. Only 10 of the lower ones were converged saddles that lead to the products, and those were at most 0.5 eV lower.", "As a test of the program alone, VASP made r²SCAN+rVV10 single points on the same structures for 1099 steps of smaller fragments without spin. Its barriers differed from our DFT code's by a mean 0.004 eV (0.6% of their mean size), and by at most 0.03."], "outcome": "On the lowest proposed path DFT found no saddle, and its start relaxed straight to the products. The top is no stationary point: DFT relaxed it with its reacting coordinates held where PET-MAD's path was highest, and with springs on any other bond within the adsorbate that was about to part.", "top_above_the_reactants_eV": {"rev-vdW-DF2": -0.01, "r²SCAN+rVV10": -0.03, "optB88-vdW": 0.0, "RPBE": -0.04, "range": "0.04 eV, of values near zero (0.03 eV without RPBE)"}, "reaction_energy_eV": {"rev-vdW-DF2": -1.89, "r²SCAN+rVV10": -2.01, "optB88-vdW": -1.9, "RPBE": -1.84, "range": "0.17 eV, 9% of their mean size (0.12 eV without RPBE)", "signs": "agree"}, "rates": {"about": "By transition-state theory, at kT/h over the highest in free energy of the top and the two sides, with no tunnelling, diffusion or count of equivalent paths. Where two fragments meet, a constant is per site, and is to be multiplied by both coverages. The adsorbate's atoms vibrate harmonically on a rigid slab, with imaginary modes and those under 50 cm⁻¹ raised to that, which understates the entropy of what is loosely bound.", "°C": [200, 300, 400], "forward": "In every method its free energy only falls, so it's at the theory's ceiling of kT/h, about 1e13 per s.", "backward": {"rev-vdW-DF2_zero_point_change_to_the_top_eV": -0.02, "rev-vdW-DF2_prefactor_over_the_top_at_300_°C_per_s": "1.0e+13", "log10_rate_constant_per_s": {"rev-vdW-DF2": [-7.3, -3.6, -1.0], "r²SCAN+rVV10": [-8.6, -4.7, -1.9], "optB88-vdW": [-7.4, -3.7, -1.1], "RPBE": [-6.8, -3.2, -0.6], "range": [1.8, 1.5, 1.3], "range_without_RPBE": [1.3, 1.1, 0.9]}}}, "in_rev-vdW-DF2": {"apart": {"CH2CH*": "C to 3 Ti; C to 1 Si and 2 Ti; H to 1 Ti", "C2H2*": "C to 1 Si and 2 Ti; C to 3 Ti", "H*": "H to 3 Ti"}, "along_the_path": {"top": {"eV_against_the_top_on_the_structures_mesh": 0.0, "parting_C3–H4_Å": 1.44, "bonded": "C to 1 Si and 2 Ti; C to 3 Ti; H to 2 Ti"}, "after": {"eV_against_the_top_on_the_structures_mesh": -0.3, "parting_C3–H4_Å": 2.13, "bonded": "C to 1 Si and 2 Ti; C to 3 Ti; H to 1 Si and 2 Ti"}}, "at_the_top": {"bonds_to_the_slab_Å": {"C1–Si(s)": [1.95], "C1–Ti(s)": [2.27, 2.27], "C3–Ti(s)": [2.23, 2.24, 2.31], "H4–Ti(s)": [1.88, 1.98]}, "own_bonds_Å": {"C1–H2": 1.1, "C1–C3": 1.43, "C3–H5": 1.11}, "bader_charge_e": -1.72, "bader_charges_e": {"C1": -0.96, "H2": 0.05, "C3": -0.64, "H4": -0.23, "H5": 0.05}, "work_function_eV": {"clean": 4.54, "with_it": 4.29}, "d_band_centre_of_the_bonded_atoms_when_clean_eV": 0.95, "moment_of_the_cell_μB": {"clean": 2.07, "with_it": 1.39}, "largest_move_of_a_slab_atom_Å": 0.27, "wavenumbers_cm-1": "657i 303 324 402 420 530 727 816 958 1080 1163 1172 1414 2918 2988", "structure_Å": "C1 0.00 0.00 1.33; H2 0.00 0.44 2.34; C3 0.03 -1.42 1.20; H4 -1.21 -2.07 0.89; H5 0.15 -1.99 2.14; Ti(s) -1.66 -0.55 -0.12; Ti(s) 1.60 -0.58 -0.16; Si(s) -0.01 1.39 -0.03; Ti(s) 0.01 -3.10 -0.26"}}, "notes": ["In RPBE the top lies below the reactants or the products, so the barrier is only the rise to the higher of those."], "doubts": ["Some of these results are doubtful; see the notes after them."], "notes_on_the_results": {"doubts": ["CH2CH* has no spin in r²SCAN+rVV10, which would make the slab a stronger magnet. Its energy includes rev-vdW-DF2's change with spin less the clean slab's, of 0.00 eV.", "CH2CH* had the program's warning on its electronic state: unconfirmed state.", "C2H2* has no spin in r²SCAN+rVV10, which would make the slab a stronger magnet. Its energy includes rev-vdW-DF2's change with spin less the clean slab's, of -0.01 eV.", "C2H2* had the program's warning on its electronic state: unconfirmed state.", "H* has no spin in r²SCAN+rVV10, which would make the slab a stronger magnet. Its energy includes rev-vdW-DF2's change with spin less the clean slab's, of -0.03 eV.", "H* had the program's warning on its electronic state: changed order, unconfirmed state.", "The top has no spin in r²SCAN+rVV10, which would make the slab a stronger magnet. Its energy includes rev-vdW-DF2's change with spin less the clean slab's, of -0.03 eV.", "The top had the program's warning on its electronic state: changed order, unconfirmed state."]}, "run_times": ["a search for a fragment's poses with the learned potential PET-MAD (95 atoms): 347 s on 16 vCPUs (AMD EPYC).", "a search for a step's saddles with the learned potential PET-MAD (95 atoms): 725 s on 16 vCPUs (Intel Xeon).", "rev-vdW-DF2 search for a saddle and its ends in our DFT code, with the learned potential PET-MAD choosing the steps (95 atoms): 3,895 s on 16 vCPUs (Intel Xeon).", "rev-vdW-DF2 relaxation of a slab in our DFT code (90 atoms): 360 s on 16 vCPUs (AMD EPYC).", "rev-vdW-DF2 single point on a slab in our DFT code, with a search for lower electronic states, 5 runs (90 to 95 atoms): 54 to 2,087 s each on 16 vCPUs (AMD EPYC, Intel Xeon).", "r²SCAN+rVV10 single point on a slab in our DFT code, with a search for lower electronic states, 2 runs (90 to 95 atoms): 134 to 187 s each on 16 vCPUs (AMD EPYC).", "optB88-vdW single point on a slab in our DFT code, with a search for lower electronic states, 2 runs (90 to 95 atoms): 1,603 to 3,896 s each on 16 vCPUs (Intel Xeon).", "RPBE single point on a slab in our DFT code, with a search for lower electronic states, 2 runs (90 to 95 atoms): 799 to 974 s each on 16 vCPUs (AMD EPYC).", "searches for saddles and their ends with a learned potential, and not DFT (95 atoms): 20 s on one shared H100.", "rev-vdW-DF2 force constants of an adsorbate by finite differences in our DFT code (95 atoms): 3,042 s on 16 vCPUs (Intel Xeon)."]}